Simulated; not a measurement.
{"formula": "Ba2CuIrO6", "space_group": "I4/mmm", "property": "magnetic ground state among collinear orders", "method": {"name": "r²SCAN+U (U = 3 eV on Cu)", "program": "dft", "known_error": "It can choose the wrong order, or give one to a crystal that really has none, and on three antiferromagnets of divalent Cu in our tests, r²SCAN with a U made the strongest coupling 1.3 to 1.9 times the measured one. Its competing phases and elements may have used any of our builds. Put on one zero, their energies agreed within 0.13 meV per atom in nine of ten, but about one magnetic run in fifty ended in another state."}, "notes": ["The moments are spins alone, and a site's is that within a sphere whose radius is about 0.4 of its atom's shortest bond. That holds only a third to three quarters of a 4d or 5d ion's spin.", "A label such as O1 counts that element's sites, in the structure's order.", "The values with spin–orbit coupling rest on a further run, with no atom moved and the spins started along c. All the others leave it out.", "The magnetic orders were compared without spin–orbit coupling, which is strong on Ir, and can change which is lowest.", "Where Cu is beyond divalent, the gap and the moments can be false: r²SCAN with a U gave both to LaCuO₃, whose films are paramagnetic metals (Wang et al., arXiv:2504.07369, 2025)."], "caution": "Some of these results are doubtful; see the notes after them.", "values": {"magnetic_order": "antiferromagnetic", "kind_of_order_is_decided_in_this_method": true, "net_moment_μB_per_formula_unit": 0.0, "site_moments_μB": {"Cu": [0.72, -0.72], "Ir": [1.1, -1.1], "O1": [0.21, -0.21], "O2": [0.2, -0.2, 0.16, -0.16]}, "with_spin_orbit": {"sizes_of_spin_moments_μB": {"Cu": 0.71, "Ir": 1.03, "O": 0.18}}, "without_it_on_the_same_k_points": {"sizes_of_spin_moments_μB": {"Cu": 0.72, "Ir": 1.1, "O": 0.19}}, "list_of_orders": [{"order": "the ground state's order (spins opposed in half of the Cu–Ir pairs at 3.94 Å and half at 4.29 Å)", "energy_meV_per_magnetic_atom": -13.3}, {"order": "spins opposed in none of the Cu–Ir pairs at 3.94 Å and all at 4.29 Å", "energy_meV_per_magnetic_atom": -12.5}, {"order": "spins opposed in half of the Cu–Ir pairs at 3.94 Å and none at 4.29 Å", "energy_meV_per_magnetic_atom": -5.0}, {"order": "spins opposed in half of the Cu–Ir pairs at 3.94 Å and all at 4.29 Å", "energy_meV_per_magnetic_atom": -4.5}, {"order": "parallel spins", "energy_meV_per_magnetic_atom": 0}, {"order": "Cu opposed to Ir (spins opposed in all of the Cu–Ir pairs at 3.94 Å and all at 4.29 Å)", "energy_meV_per_magnetic_atom": 45}]}, "structure": {"cell": {"a": 5.565, "c": 8.586}, "sites": [["Ba", "4d", 0, 0.5, 0.25], ["Cu", "2a", 0, 0, 0], ["Ir", "2b", 0, 0, 0.5], ["O", "4e", 0, 0, 0.2759], ["O", "8h", 0.2528, 0.2528, 0]], "relaxed_in": "r²SCAN+U (U = 3 eV on Cu)", "starting_structure": "a calculated one from the Alexandria database"}, "ground_state": {"method": "r²SCAN+U", "program": "dft", "energy_above_hull_meV_per_atom": 10}, "notes_on_the_results": {"notes": ["By their coarse meshes of k-points, the list's energies can be several meV off.", "Spins are opposed in half of the Cu–Ir pairs at 3.94 Å and in half at 4.29 Å. The spins form (101) layers 2.3 Å apart, two up and two down. The pairs that O bridges at over 140° are Cu–O–Ir at 3.94 Å (180°) and 4.29 Å (180°), half opposed.", "This is the lowest state found from eight collinear starts. The list's distances and energies, per Cu or Ir atom, are from rougher runs with fewer k-points, on the structure relaxed from parallel spins. With the two compared states relaxed and with the full k-points, this state lies 13.6 meV per Cu or Ir atom below parallel spins. The list leaves out further states, from +30 up. In the list, the states at −12.5, 0 and +45 are metals.", "The electrons with a U may settle in several states, and this is the lowest that a search found in this cell.", "The crystal has moments on Ir, which has no U, and in our tests on such compounds the gap in r²SCAN+U was typically a third of HSE06's."]}}